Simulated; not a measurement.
{"formula": "Sn3GeO8", "space_group": "Immm", "property": "Seebeck coefficient against doping and temperature", "of": {"carriers": "electrons"}, "method": {"name": "Boltzmann equation at a constant relaxation time, on HSE06's bands with spin–orbit coupling, as our own script fitted them to its levels and r²SCAN's", "program": "The DFT code and BoltzTraP2 26.3.1"}, "notes": ["BoltzTraP2 interpolated the bands from 109 k-points that symmetry leaves distinct, and misses further points near the edges by about 1 meV.", "Each mass is that of one parabolic band with as many electrons and the same conductivity or Seebeck coefficient.", "The values without an axis are for grains of all orientations side by side.", "While one sign of carrier conducts, the coefficient depends on how the relaxation time changes with energy, and not on its length. The second set of values has scattering in proportion to the density of states, which in doped crystals missed measurements by more, nearly always falling short, and sometimes had the wrong sign.", "The highest power factor is sought among the dopings of 10¹⁷ to 10²¹ per cm³ that give the coefficient the carriers' own sign, and leave the Fermi level within 0.5 eV of the gap.", "Doping only moves the Fermi level in the static crystal's bands, which is crude at 10²¹ per cm³. Phonon drag and polarons are left out, and whether the crystal can be so doped or so heated isn't calculated.", "The remaining notes are on the crystal's structure and ground state.", "The gap of an oxide of Zn, Cd, In or tetravalent Sn in r²SCAN is often half the real one."], "caution": "Some of these results are doubtful; see the notes after them.", "structure": {"cell": {"a": 6.239, "b": 6.609, "c": 6.627}, "sites": [["Sn", "2a", 0, 0, 0], ["Sn", "4f", 0.2494, 0.5, 0], ["Ge", "2b", 0, 0.5, 0.5], ["O", "4g", 0, 0.3028, 0], ["O", "4h", 0, 0.2028, 0.5], ["O", "8m", 0.2675, 0, 0.1874]], "relaxed_in": "r²SCAN", "starting_structure": "an ordered model of a disordered alloy, made by putting other elements into a structure from the Materials Project or the Crystallography Open Database and relaxing it with the learned potential PET-OMat"}, "values": {"net_doping_per_cm3": [1e+18, 1e+19, 1e+20, 1e+21], "seebeck_coefficient_microvolt_per_K": {"300 K": [-308, -131, -34, null], "600 K": [-398, -208, -67, null], "900 K": [-451, -258, -97, null]}, "seebeck_coefficient_with_scattering_by_density_of_states_microvolt_per_K": {"300 K": [-261, -96, -19, null], "600 K": [-349, -163, -39, null], "900 K": [-401, -209, -60, null]}, "seebeck_coefficient_by_axis_microvolt_per_K": {"a": {"300 K": [-309, -132, -34, null], "600 K": [-398, -208, -67, null], "900 K": [-452, -258, -97, null]}, "b": {"300 K": [-308, -131, -34, null], "600 K": [-397, -208, -67, null], "900 K": [-451, -257, -97, null]}, "c": {"300 K": [-308, -131, -34, null], "600 K": [-397, -208, -67, null], "900 K": [-451, -258, -97, null]}}, "conductivity_over_relaxation_time_1e18_per_ohm_m_s": {"300 K": [0.12, 1.2, 10, null], "600 K": [0.11, 1.1, 10, null], "900 K": [0.11, 1.1, 10, null]}, "conductivity_over_relaxation_time_by_axis_1e18_per_ohm_m_s": {"a": {"300 K": [0.13, 1.3, 12, null], "600 K": [0.13, 1.3, 12, null], "900 K": [0.13, 1.3, 12, null]}, "b": {"300 K": [0.11, 1.1, 10, null], "600 K": [0.11, 1.1, 9.9, null], "900 K": [0.11, 1.1, 9.7, null]}, "c": {"300 K": [0.11, 1.0, 9.4, null], "600 K": [0.1, 1.0, 9.3, null], "900 K": [0.1, 0.99, 9.2, null]}}, "fermi_level_above_the_conduction_band_bottom_eV": {"300 K": [-0.02, 0.06, 0.31, null], "600 K": [-0.11, 0.03, 0.3, null], "900 K": [-0.21, -0.02, 0.29, null]}, "conductivity_mass_in_electron_masses": {"300 K": [0.24, 0.24, 0.27, null], "600 K": [0.25, 0.25, 0.27, null], "900 K": [0.25, 0.26, 0.28, null]}, "seebeck_mass_in_electron_masses": {"300 K": [0.23, 0.24, 0.25, null], "600 K": [0.24, 0.24, 0.25, null], "900 K": [0.24, 0.24, 0.25, null]}, "highest_power_factor_over_relaxation_time_1e10_W_per_m_K2_s": {"300 K": 2.0, "600 K": 5.6, "900 K": 10}, "doping_at_that_power_factor_per_cm3": {"300 K": 1e+19, "600 K": 3e+19, "900 K": 5e+19}, "seebeck_coefficient_at_that_power_factor_microvolt_per_K": {"300 K": -129, "600 K": -131, "900 K": -135}, "gap_of_these_bands_eV": 2.88}, "ground_state": {"method": "r²SCAN", "program": "dft", "energy_above_hull_meV_per_atom": 35, "magnetic_order": "none"}, "notes_on_the_results": {"notes": ["The bands are r²SCAN's, corrected by a fit to HSE06's own levels at 44 k-points. Near the edges the fit misses a point that is left out of it by about 4 meV, on average.", "The bands have a gap of 2.88 eV, against a gap of 1.78 eV in r²SCAN with spin–orbit coupling.", "Within 0.3 eV of their bottom, the conduction bands have minima at Γ (one valley).", "A null Seebeck coefficient at one doping is where the Fermi level would lie over 0.5 eV beyond the gap, which wasn't calculated."], "on_the_method": {"known_error": "In our only tests with gaps over 1 eV in r²SCAN, on three oxides and TiCoSb, whose gaps reach 2.2 eV, it fell short of all 14 measured coefficients, typically by a third."}}, "run_times": {"this_property": ["r²SCAN+SOC single point with band energies, 4 runs (12 atoms, 4×4×4 k-mesh): from 8 s (bands at 8 k-points) to 12 s (bands at 49 k-points) on 16 vCPUs (AMD EPYC), summing to 41 s.", "r²SCAN+SOC single point with band energies (12 atoms, 4×4×4 k-mesh, bands at 4 k-points): 16 s on 4 vCPUs (AMD EPYC).", "Gaussian-process model of a hybrid's correction to the bands, 3 runs: 1 to 2 s each on 4 vCPUs (AMD EPYC), summing to 5 s.", "HSE06+SOC single point with band energies, 2 runs (12 atoms, 3×3×3 k-mesh, light settings): 45 s (bands at 20 k-points) and 63 s (bands at 16 k-points) on 16 vCPUs (AMD EPYC).", "BoltzTraP2, band interpolation and Boltzmann transport (12 atoms, 9 bands, 109 irreducible k-points): 12 s on 4 vCPUs (Intel Xeon).", "BoltzTraP2, band interpolation and search for valleys (12 atoms, 9 bands, 109 irreducible k-points): 6 s on 4 vCPUs (Intel Xeon).", "Together these used 42 vCPU-minutes."]}}